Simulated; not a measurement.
{"material": "BeO with Mg on 16.7% of the cation sites, stress-free", "series": ["Wurtzites with 8 Mg on cation sites, in a cell of 48 formula units, stress-free: the host changes", "BeO with n Mg on cation sites, in a cell of 48 formula units, stress-free: the number n changes"], "method": "Plane-wave PAW DFT in our DFT code, with static nuclei, in a neutral periodic cell of 48 formula units, Be40Mg8O48. Structures were searched with the learned potential PET-MAD, which also proposed the steps, and relaxed on r²SCAN+rVV10's forces at the k-point (¼, ¼, ¼). Values in r²SCAN, PBEsol and LDA are each relaxed again in that functional, on its own lattice, and HSE06's are single points on the r²SCAN+rVV10 structures. Energies, gaps and charges are taken on four k-points that include Γ, after a search for lower electronic states, which also tries spin in the main method, and in the others if the gap is narrow. A gap is between the last filled and the first empty level there, a defect's included. The smooth cutoff is centred at 570 eV, or 510 eV in HSE06. The cell's size and c/a are free, and it keeps its hexagonal or cubic shape. The cations are in one fixed quasi-random arrangement. Coordinations are Hoppe's effective ones, with their weighted bond lengths. The layered structure is the wurtzite's own cell, relaxed with each column's mean buckling held at zero, so it needn't be a minimum. Rock salt and zinc blende have a quasi-random arrangement of their own. Two cells' levels are lined up by the mean electrostatic potential at their O atoms. There is no vibrational, surface or interface energy.", "known_errors": ["The checks against measurements give mean differences, for r²SCAN+rVV10 unless another method is named. Our marks were set beforehand. A value's is in brackets, and changes between compositions or stresses have to be within 50% of their size, with 80% going the right way.", "The lattice constant a, against AlScN and GaScN films: 0.8% off on 13 values (mark 1%); the changes are 31% off; 9 of 9 go the right way. This met our marks.", "The ratio c/a, against AlScN, AlBN, GaScN and ZnMgO films: 0.9% off on 20 values (mark 1.5%); the changes are 33% off; 12 of 12 go the right way. This met our marks.", "The HSE06 gap, against AlScN, AlBN, AlYN and ZnMgO films: 12% off on 13 values (mark 10%); the changes are 39% off; 7 of 8 go the right way. This missed our marks.", "The dopant's share past which rock salt is lower than wurtzite, against where it first appears in films: 33% off on 4 values (mark 25%). This missed our marks. It's 49% against 35 to 40% in AlScN, 37% against 58% in ZnMgO, and 19% against 30% in AlCrN.", "Other dopants weren't checked, nor the effects of vacancies or strain.", "VASP's r²SCAN+rVV10 differs by 1% on 7 energies (of 339 meV per formula unit on average).", "In undoped crystals, on 33 energies (of 350 meV per formula unit on average), the differences from the RPA are 3% for r²SCAN+rVV10, 5% for r²SCAN, 9% for PBEsol, 6% for LDA and 4% for HSE06.", "A doped cell's stress-free phases are searched twice, the second time harder. So a lower form may remain.", "Another quasi-random arrangement of the dopants changed 36 energies between phases by 5% on average, and 27 meV per formula unit at most."], "energy_over_the_wurtzite_phase_meV_per_formula_unit": {"layered hexagonal (held flat)": {"r²SCAN+rVV10": 252.4, "r²SCAN": 238.9, "PBEsol": 249.0, "LDA": 272.0, "HSE06": 237.1, "methods_agree_on_the_sign": "yes"}, "zinc blende": {"r²SCAN+rVV10": 32.8, "r²SCAN": 33.2, "PBEsol": 30.6, "LDA": 30.4, "HSE06": 34.3, "methods_agree_on_the_sign": "yes"}}, "lowest_of_these": {"r²SCAN+rVV10": "wurtzite", "r²SCAN": "wurtzite", "PBEsol": "wurtzite", "LDA": "wurtzite", "HSE06": "wurtzite"}, "changes": {"from": "BeO, stress-free", "the layered hexagonal (held flat) phase's energy over the wurtzite phase's, in meV per formula unit": {"r²SCAN+rVV10": -38.2, "r²SCAN": -26.1, "PBEsol": -48.5, "LDA": -63.1, "HSE06": -22.3, "methods_agree_on_the_sign": "yes"}, "the zinc blende phase's energy over the wurtzite phase's, in meV per formula unit": {"r²SCAN+rVV10": 19.2, "r²SCAN": 19.0, "PBEsol": 17.2, "LDA": 18.1, "HSE06": 18.5, "methods_agree_on_the_sign": "yes"}, "the wurtzite phase's gap, in eV": {"r²SCAN+rVV10": -1.46, "r²SCAN": -1.45, "PBEsol": -1.38, "LDA": -1.48, "HSE06": -1.45, "methods_agree_on_the_sign": "yes"}, "the wurtzite phase's last filled and first empty levels, in eV": {"HSE06": [-0.12, -1.57]}}, "phases": {"wurtzite": {"search": "PET-MAD relaxed 51 starts, of which 51 kept this phase, and r²SCAN+rVV10 refined 2.", "r²SCAN+rVV10": {"a_A": 2.791, "c_A": 4.463, "c_over_a": 1.599, "mean_u": 0.3817, "least_and_most_buckling_of_a_column_A": [0.26, 0.64], "volume_per_cation_site_A3": 15.06, "by_element": {"Be": {"coordination": 3.9, "bond_A": 1.66, "bader_charge_e": 1.76}, "Mg": {"coordination": 4.0, "bond_A": 1.898, "bader_charge_e": 1.73}, "O": {"coordination": 3.7, "bond_A": 1.676, "bader_charge_e": -1.75}}}, "r²SCAN": {"a_A": 2.796, "c_A": 4.47}, "PBEsol": {"a_A": 2.797, "c_A": 4.472}, "LDA": {"a_A": 2.768, "c_A": 4.427}, "gap_eV": {"r²SCAN+rVV10": 7.09, "r²SCAN": 7.11, "PBEsol": 6.14, "LDA": 6.46, "HSE06": 8.17}}, "layered hexagonal (held flat)": {"r²SCAN+rVV10": {"a_A": 2.806, "c_A": 4.821, "c_over_a": 1.718, "mean_u": 0.5, "least_and_most_buckling_of_a_column_A": [0.0, 0.0], "volume_per_cation_site_A3": 16.43, "by_element": {"Be": {"coordination": 3.0, "bond_A": 1.581, "bader_charge_e": 1.76}, "Mg": {"coordination": 4.0, "bond_A": 1.913, "bader_charge_e": 1.74}, "O": {"coordination": 2.7, "bond_A": 1.592, "bader_charge_e": -1.76}}}, "r²SCAN": {"a_A": 2.797, "c_A": 5.005}, "PBEsol": {"a_A": 2.823, "c_A": 4.72}, "LDA": {"a_A": 2.807, "c_A": 4.556}, "gap_eV": {"r²SCAN+rVV10": 5.96, "r²SCAN": 5.89, "PBEsol": 5.11, "LDA": 5.4, "HSE06": 6.98}, "last_filled_and_first_empty_levels'_shifts_from_the_wurtzite_phase_eV": {"HSE06": [0.33, -0.85]}}, "rock salt": {"search": "PET-MAD relaxed 27 starts, of which 0 kept this phase, and r²SCAN+rVV10 refined 2.", "not_found": "In r²SCAN+rVV10 it distorted past our own limit of 0.40 Å rms. It ended 0.93 Å rms from that lattice's sites. That end lies at +451.1 meV per formula unit from the wurtzite phase."}, "zinc blende": {"search": "PET-MAD relaxed 51 starts, of which 51 kept this phase, and r²SCAN+rVV10 refined 2.", "r²SCAN+rVV10": {"a_A": 3.921, "volume_per_cation_site_A3": 15.07, "by_element": {"Be": {"coordination": 4.0, "bond_A": 1.661, "bader_charge_e": 1.76}, "Mg": {"coordination": 4.0, "bond_A": 1.893, "bader_charge_e": 1.72}, "O": {"coordination": 3.7, "bond_A": 1.676, "bader_charge_e": -1.75}}}, "r²SCAN": {"a_A": 3.927}, "PBEsol": {"a_A": 3.928}, "LDA": {"a_A": 3.888}, "gap_eV": {"r²SCAN+rVV10": 6.91, "r²SCAN": 6.94, "PBEsol": 5.97, "LDA": 6.24, "HSE06": 7.98}, "last_filled_and_first_empty_levels'_shifts_from_the_wurtzite_phase_eV": {"HSE06": [-0.07, -0.26]}}}, "r²SCAN+rVV10_structure_of_the_wurtzite_phase": {"cell_A": [[8.374, 0.0, 0.0], [0.0, 9.669, 0.0], [0.0, 0.0, 8.927]], "fractional_positions": {"Be": "0.0034 0.9999 0.9980; 0.1627 0.2475 0.9981; 0.9970 0.1607 0.2461; 0.1610 0.4086 0.2476; 0.9923 0.9996 0.4993; 0.1554 0.2508 0.4969; 0.9977 0.1662 0.7484; 0.1607 0.4104 0.7527; 0.0079 0.5043 0.9968; 0.1576 0.7557 0.0049; 0.0038 0.6767 0.2480; 0.1547 0.9228 0.2478; 0.9935 0.4980 0.5066; 0.1541 0.7578 0.5013; 0.9962 0.6696 0.7494; 0.1574 0.9215 0.7526; 0.3271 0.9992 0.0005; 0.4990 0.2526 0.0049; 0.3297 0.1725 0.2458; 0.5068 0.4014 0.2512; 0.5063 0.2445 0.4951; 0.3293 0.1580 0.7516; 0.3298 0.4895 0.0127; 0.4977 0.7549 0.0024; 0.5076 0.9247 0.2540; 0.5107 0.7555 0.5099; 0.4983 0.9178 0.7518; 0.8334 0.2511 0.9944; 0.6711 0.1594 0.2541; 0.6755 0.9969 0.5018; 0.8334 0.2490 0.5063; 0.6678 0.1641 0.7448; 0.8402 0.4204 0.7544; 0.6616 0.4996 0.0021; 0.8452 0.7513 0.9969; 0.8396 0.9201 0.2529; 0.6784 0.4997 0.5121; 0.8352 0.7489 0.5073; 0.6768 0.6728 0.7538; 0.8414 0.9152 0.7479", "Mg": "0.3308 0.0028 0.4892; 0.5043 0.4038 0.7478; 0.3288 0.6713 0.2356; 0.3286 0.4943 0.4811; 0.3271 0.6718 0.7550; 0.6683 0.0017 0.9920; 0.8434 0.4124 0.2467; 0.6712 0.6726 0.2496", "O": "0.9982 0.0042 0.1853; 0.1584 0.2470 0.1839; 0.9948 0.1632 0.4372; 0.1336 0.4061 0.4296; 0.9975 0.0050 0.6866; 0.1625 0.2450 0.6877; 0.9982 0.1654 0.9349; 0.1657 0.4120 0.9418; 0.0236 0.5162 0.1794; 0.1464 0.7692 0.1836; 0.9969 0.6635 0.4385; 0.1404 0.9129 0.4303; 0.0014 0.5008 0.6941; 0.1418 0.7647 0.6853; 0.0042 0.6659 0.9347; 0.1650 0.9185 0.9408; 0.3305 0.0053 0.1979; 0.5043 0.2401 0.1898; 0.3293 0.1927 0.4282; 0.5287 0.4062 0.4423; 0.3267 0.9949 0.7033; 0.4969 0.2202 0.6768; 0.3323 0.1667 0.9412; 0.4936 0.4169 0.9589; 0.3343 0.4735 0.2071; 0.5038 0.7783 0.1777; 0.3333 0.6923 0.4563; 0.5236 0.9112 0.4383; 0.3123 0.4869 0.6928; 0.5203 0.7597 0.6923; 0.3286 0.6608 0.9753; 0.4781 0.9094 0.9326; 0.6723 0.0001 0.2056; 0.8325 0.2284 0.1791; 0.6721 0.1623 0.4414; 0.8338 0.4150 0.4602; 0.6724 0.9985 0.6976; 0.8327 0.2511 0.6914; 0.6633 0.1899 0.9276; 0.8375 0.4198 0.9460; 0.6497 0.4907 0.1809; 0.8530 0.7628 0.1810; 0.6702 0.6635 0.4607; 0.8345 0.9132 0.4427; 0.6862 0.5099 0.6964; 0.8368 0.7521 0.6917; 0.6683 0.6697 0.9447; 0.8558 0.9082 0.9302"}}, "run_times": ["one phase's search with PET-MAD, and its r²SCAN+rVV10 relaxations in our DFT code, 6 runs (96 atoms): 65 to 987 s each on 8 vCPUs (AMD EPYC, AMD EPYC 9755).", "one route's r²SCAN+rVV10 relaxations and elastic bands in our DFT code, with starts and steps from PET-MAD (96 atoms): 727 s on 8 vCPUs (AMD EPYC 9755).", "r²SCAN+rVV10 single points in our DFT code, with a search for lower electronic states and Bader charges (96 atoms): 300 s on 8 vCPUs (AMD EPYC 9755).", "the phases, bands and saddle relaxed again in r²SCAN, in our DFT code, with steps from PET-MAD (96 atoms): 858 s on 8 vCPUs (AMD EPYC 9755).", "r²SCAN single points in our DFT code, with a search for lower electronic states (96 atoms): 70 s on 8 vCPUs (AMD EPYC 9755).", "the phases, bands and saddle relaxed again in PBEsol, in our DFT code, with steps from PET-MAD (96 atoms): 307 s on 8 vCPUs (AMD EPYC 9755).", "PBEsol single points in our DFT code, with a search for lower electronic states (96 atoms): 43 s on 8 vCPUs (AMD EPYC 9755).", "the phases, bands and saddle relaxed again in LDA, in our DFT code, with steps from PET-MAD (96 atoms): 507 s on 8 vCPUs (AMD EPYC 9755).", "LDA single points in our DFT code, with a search for lower electronic states (96 atoms): 37 s on 8 vCPUs (AMD EPYC 9755).", "HSE06 single points in our DFT code, with a search for lower electronic states (96 atoms): 24 s on one H100."]}